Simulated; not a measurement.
{"material": "I4/mmm ZrAl₃(001) on P4₂/mnm TaO₂(110)", "family": "joints between two conductors", "design": {"substrate": "TaO2", "film": "ZrAl3", "fit": 1}, "method": "One abrupt interface between two stoichiometric slabs in vacuum, at 0 K, with the film strained to the substrate. Indices are on the axes of each space group's standard setting. Each crystal was relaxed beforehand in r²SCAN+rVV10 in VASP. The learned potential PET-MAD ranked its faces and endings, and with D3 chose the arrangement, and but for magnetic metals and some other magnets set the film's thinning and inner displacements and each slab's far face, which DFT holds as they are. r²SCAN+rVV10 in our DFT code (PAW, 480 eV, dipole correction) relaxed up to 6 Å on each side of the interface, and the same atoms of each slab alone, for up to three pairs of endings. The values are those of the pair with the highest work of separation less the cost of its two cuts, which is the potential's less what the bare slabs gain in DFT.", "check_against_measurements": {"summary": "The works were compared with published values for 30 pairs. The 6 pairs of solid elements, whose values rest on estimated surface energies, were 0.27 J/m² off (root mean square), but the 24 of a metal on a carbide, nitride or boride, mostly measured as liquid drops and then raised by 28% (the median by which the solid metals' calculated surface energies exceed their liquids' measured surface tensions), were 1.3 J/m² too high on average, and their differences hardly beat predicting none (1.15 against 1.26 J/m²). The work functions of 41 faces, nearly all of elements, were 0.31 eV off, and 0.11 eV too low on average. Works between other compounds, and the distance, are unchecked. About a fifth of the library was added after this comparison: most of its magnets, ordered alloys and semimetals, every crystal of over 24 atoms, and those with Pr, Nd or a noble gas.", "properties": {"work of separation": {"bar": "missed, with an error in a change of 1.18 J/m², against a bar of 0.45 and 1.44 for predicting no change", "least_change_taken_as_resolved": "1.45 J/m²"}, "contact potential": {"bar": "missed, with an error in a change of 0.41 eV, against a bar of 0.30 and 0.82 for predicting no change", "least_change_taken_as_resolved": "0.45 eV"}}}, "warnings": ["Nothing tests how far the two crystals would react in time, or whether this interface could be grown. Other faces, endings or oxygen contents can give very different values."], "substrate": {"formula": "TaO2", "space_group": "P4_2/mnm", "lattice_lengths_A": [4.948, 4.948, 2.853], "face": "(110)", "cells_in_the_ending": 1, "outer_planes_before_relaxing": "O, Ta₂O₂ at 1.5 Å", "on_the_relaxed_bare_face": "each element's outermost atom lies at a depth of 0.0 Å for O and 1.2 Å for Ta", "bare_work_function_eV": 3.61}, "film": {"formula": "ZrAl3", "space_group": "I4/mmm", "lattice_lengths_A": [3.994, 3.994, 17.179], "face": "(001)", "cells_in_the_ending": 1, "outer_planes_before_relaxing": "Al₂, ZrAl at 2.2 Å", "on_the_relaxed_bare_face": "each element's outermost atom lies at a depth of 0.0 Å for Al and 2.1 Å for Zr", "note": "The lattice lengths are the unstrained crystal's, and the bare levels the strained film's.", "bare_work_function_eV": 4.26}, "fit": "5 cells of ZrAl₃(001) on 4 of TaO₂(110), with [1-10] along [001], in 79.9 Å² and 176 atoms; the film is strained by +1.0% and −0.9% in the plane and +0.1% along its normal", "values": {"work_of_separation_J_per_m2": 1.78, "shortest_distance_across_A": 1.75, "contact_potential_eV": 0.64}, "standard_errors": {}, "definitions": {"work_of_separation_J_per_m2": "The energy to part the interface into two relaxed slabs, with the film still strained.", "shortest_distance_across_A": "The shortest distance between an atom of the substrate and one of the film.", "contact_potential_eV": "The film's work function less the substrate's, on the bare faces that join."}, "search": ["the learned potential PET-MAD, with D3's dispersion, relaxed 32 placings of 2 pairs of endings, and has a work of separation of 2.07 J/m² for this one", "TaO₂ ends, before relaxing and in one cell of its face, in O, Ta₂O₂ at 1.5 Å", "ZrAl₃ ends, before relaxing and in one cell of its face, in Al₂, ZrAl at 2.2 Å"], "other_endings": ["in the same DFT with ZrAl₃ ending in ZrAl, Al₂ at 2.2 Å, which ranks 0.10 J/m² behind: contact potential +0.64 eV and work of separation 1.67 J/m², with a bare work function of 4.25 eV for ZrAl₃ and Al–O nearest across (its joined cell's furthest atom, of O, moved 0.49 Å)"], "bonding": "shortest distance across 1.75 Å (Al–O, the film's atom first); contacts within 1.17 times their covalent radii and 0.7 Å of both atoms' shortest: Al–O 7.5 per nm² at 1.75–1.93 Å, Al–Ta 7.5 per nm² at 2.82–3.40 Å", "structure": {"cell_A": [[-5.707, 0.0, 0.0], [-2.853, -13.995, 0.0], [0.0, 0.0, 43.2]], "symbols": "O Ta Ta O O O O Ta Ta O O O O Ta Ta O O O O Ta Ta O O O O Ta Ta O O O O Ta Ta O O O O Ta Ta O O O O Ta Ta O O O O Ta Ta O O O O Ta Ta O O O O Ta Ta O O O O Ta Ta O O O O Ta Ta O O O O Ta Ta O O O O Ta Ta O O O O Ta Ta O O O Al Zr Al Al Zr Al Al Al Al Zr Al Al Zr Al Al Al Al Zr Al Al Zr Al Al Al Al Zr Al Al Zr Al Al Al Al Zr Al Al Zr Al Al Al Al Zr Al Al Zr Al Al Al Al Zr Al Al Zr Al Al Al Al Zr Al Al Zr Al Al Al Al Zr Al Al Zr Al Al Al Al Zr Al Al Zr Al Al Al", "substrate_atoms": 96, "positions_from_the_learned_potential_A": [[-5.7, -6.99, 6.77], [-5.7, -3.51, 8.34], [-4.27, -7.01, 8.02], [-4.27, -4.92, 7.9], [-4.27, -2.1, 7.88], [-5.7, -7.01, 9.51], [-5.71, -3.5, 10.19], [-5.71, -7.0, 11.65], [-4.28, -3.5, 11.73], [-4.28, -1.51, 11.59], [-4.28, -5.49, 11.59], [-5.71, -3.5, 13.18], [-5.71, -7.0, 13.68], [-5.66, -3.51, 15.22], [-4.21, -7.06, 15.24], [-4.31, -5.06, 15.14], [-4.34, -1.96, 15.13], [-5.71, -6.98, 16.65], [-5.71, -3.5, 17.2], [-5.72, -7.0, 18.75], [-4.21, -3.5, 18.64], [-4.25, -1.48, 18.73], [-4.25, -5.53, 18.73], [-5.69, -3.5, 20.18], [-2.85, -6.99, 6.77], [-2.84, -3.51, 8.34], [-7.13, -7.01, 8.02], [-1.42, -4.92, 7.9], [-1.42, -2.1, 7.88], [-2.85, -7.01, 9.51], [-2.85, -3.5, 10.19], [-2.85, -7.0, 11.65], [-1.42, -3.5, 11.73], [-1.43, -1.51, 11.59], [-1.43, -5.49, 11.59], [-2.85, -3.5, 13.18], [-2.85, -7.0, 13.68], [-2.98, -3.5, 15.15], [-1.49, -6.93, 15.23], [-1.46, -4.93, 15.14], [-1.45, -2.04, 15.15], [-2.85, -6.97, 16.75], [-2.85, -3.49, 17.1], [-2.72, -7.01, 18.84], [-1.55, -3.5, 18.65], [-1.33, -1.54, 18.63], [-1.35, -5.45, 18.62], [-2.94, -3.5, 20.29], [-5.7, -13.99, 6.77], [-5.7, -10.5, 8.34], [-1.42, -0.01, 8.02], [-4.27, -11.92, 7.9], [-4.27, -9.1, 7.88], [-2.85, -0.01, 9.51], [-5.71, -10.49, 10.19], [-2.85, -0.0, 11.65], [-4.28, -10.5, 11.73], [-4.28, -8.5, 11.59], [-4.28, -12.49, 11.59], [-5.71, -10.5, 13.18], [-5.71, -14.0, 13.68], [-5.84, -10.49, 15.12], [-4.32, -13.99, 15.22], [-4.3, -11.96, 15.13], [-4.31, -9.05, 15.13], [-2.82, -0.03, 16.76], [-5.63, -10.5, 17.05], [-2.73, -0.0, 18.85], [-4.34, -10.45, 18.57], [-4.23, -8.45, 18.55], [-4.24, -12.44, 18.54], [-5.71, -10.49, 20.05], [-8.56, -13.99, 6.77], [-2.84, -10.5, 8.34], [-4.27, -0.01, 8.02], [-7.13, -11.92, 7.9], [-7.13, -9.1, 7.88], [-5.7, -0.01, 9.51], [-2.85, -10.49, 10.19], [-5.71, -0.0, 11.65], [-7.13, -10.5, 11.73], [-7.13, -8.5, 11.59], [-7.14, -12.49, 11.59], [-2.85, -10.5, 13.18], [-2.85, -14.0, 13.68], [-2.8, -10.49, 15.18], [-4.17, -0.0, 15.25], [-7.18, -12.03, 15.14], [-7.15, -8.93, 15.14], [-5.71, -0.01, 16.65], [-2.86, -10.5, 17.14], [-2.86, -13.98, 18.75], [-7.04, -10.54, 18.53], [-7.09, -8.55, 18.51], [-7.08, -12.54, 18.52], [-2.81, -10.51, 19.94], [-1.52, -3.49, 36.43], [-4.37, -3.5, 36.26], [-2.94, -2.1, 34.31], [-2.94, -4.89, 34.31], [-4.36, -3.5, 32.29], [-1.51, -3.5, 32.12], [-2.94, -2.1, 30.03], [-2.94, -4.9, 30.03], [-4.36, -3.5, 27.89], [-1.51, -3.5, 27.78], [-2.94, -4.89, 25.78], [-2.94, -2.1, 25.78], [-1.49, -3.49, 23.77], [-4.35, -3.49, 23.59], [-2.85, -4.92, 21.62], [-2.85, -2.06, 21.61], [-4.37, -6.29, 36.43], [-1.52, -6.3, 36.26], [-5.79, -4.89, 34.31], [-5.79, -7.69, 34.31], [-1.51, -6.3, 32.29], [-4.36, -6.3, 32.12], [-5.79, -4.9, 30.03], [-5.79, -7.69, 30.03], [-1.51, -6.29, 27.89], [-4.36, -6.29, 27.78], [-5.79, -7.7, 25.76], [-5.79, -4.9, 25.78], [-4.38, -6.24, 23.75], [-1.52, -6.28, 23.67], [-5.92, -7.57, 21.5], [-5.82, -4.88, 21.59], [-4.37, -11.89, 36.43], [-7.22, -11.89, 36.26], [-5.79, -10.49, 34.31], [-5.79, -13.29, 34.31], [-7.22, -11.9, 32.29], [-4.36, -11.89, 32.12], [-5.79, -10.49, 30.03], [-5.79, -13.29, 30.03], [-7.22, -11.89, 27.89], [-4.36, -11.89, 27.78], [-5.8, -13.29, 25.76], [-5.8, -10.5, 25.74], [-4.35, -11.93, 23.71], [-7.22, -11.94, 23.57], [-5.87, -13.39, 21.55], [-5.78, -10.49, 21.81], [-7.22, -9.09, 36.43], [-4.37, -9.09, 36.26], [-2.94, -7.69, 34.31], [-2.94, -10.49, 34.31], [-4.36, -9.1, 32.29], [-7.22, -9.1, 32.12], [-2.94, -7.69, 30.03], [-2.94, -10.49, 30.03], [-4.36, -9.09, 27.89], [-7.22, -9.09, 27.78], [-2.94, -10.49, 25.74], [-2.94, -7.69, 25.76], [-7.23, -9.06, 23.71], [-4.38, -9.04, 23.56], [-2.91, -10.5, 21.72], [-3.04, -7.59, 21.55], [-4.37, -0.69, 36.43], [-1.52, -0.7, 36.26], [-2.94, -13.29, 34.31], [-5.79, -2.09, 34.31], [-1.51, -0.7, 32.29], [-4.36, -0.7, 32.12], [-2.94, -13.29, 30.03], [-5.79, -2.1, 30.03], [-1.51, -0.7, 27.89], [-4.36, -0.7, 27.78], [-5.79, -2.09, 25.78], [-2.94, -13.29, 25.76], [-4.37, -0.75, 23.75], [-1.52, -0.7, 23.67], [-5.82, -2.11, 21.59], [-3.05, -13.41, 21.5]], "relaxed_positions_A": [[-5.7, -6.99, 6.77], [-5.7, -3.51, 8.34], [-4.27, -7.01, 8.02], [-4.27, -4.92, 7.9], [-4.27, -2.1, 7.88], [-5.7, -7.01, 9.51], [-5.71, -3.5, 10.19], [-5.71, -7.0, 11.65], [-4.28, -3.5, 11.73], [-4.28, -1.51, 11.59], [-4.28, -5.49, 11.59], [-5.71, -3.5, 13.18], [-5.71, -7.0, 13.68], [-5.66, -3.5, 15.26], [-4.17, -7.08, 15.22], [-4.34, -5.07, 15.14], [-4.37, -1.95, 15.12], [-5.72, -6.98, 16.64], [-5.68, -3.5, 17.23], [-5.59, -6.99, 18.57], [-4.2, -3.5, 18.69], [-4.19, -1.48, 18.87], [-4.19, -5.51, 18.88], [-5.7, -3.49, 20.32], [-2.85, -6.99, 6.77], [-2.84, -3.51, 8.34], [-7.13, -7.01, 8.02], [-1.42, -4.92, 7.9], [-1.42, -2.1, 7.88], [-2.85, -7.01, 9.51], [-2.85, -3.5, 10.19], [-2.85, -7.0, 11.65], [-1.42, -3.5, 11.73], [-1.43, -1.51, 11.59], [-1.43, -5.49, 11.59], [-2.85, -3.5, 13.18], [-2.85, -7.0, 13.68], [-3.0, -3.49, 15.17], [-1.53, -6.92, 15.21], [-1.45, -4.93, 15.16], [-1.44, -2.04, 15.17], [-2.83, -6.91, 16.81], [-2.84, -3.49, 17.14], [-2.49, -6.99, 18.9], [-1.55, -3.49, 18.71], [-1.17, -1.59, 18.66], [-1.17, -5.39, 18.66], [-2.96, -3.5, 20.39], [-5.7, -13.99, 6.77], [-5.7, -10.5, 8.34], [-1.42, -0.01, 8.02], [-4.27, -11.92, 7.9], [-4.27, -9.1, 7.88], [-2.85, -0.01, 9.51], [-5.71, -10.49, 10.19], [-2.85, -0.0, 11.65], [-4.28, -10.5, 11.73], [-4.28, -8.5, 11.59], [-4.28, -12.49, 11.59], [-5.71, -10.5, 13.18], [-5.71, -14.0, 13.68], [-5.86, -10.52, 15.15], [-4.34, -13.98, 15.2], [-4.26, -11.98, 15.14], [-4.32, -9.04, 15.12], [-2.8, -0.1, 16.81], [-5.5, -10.46, 17.03], [-2.51, 0.0, 18.88], [-4.31, -10.4, 18.59], [-4.11, -8.43, 18.61], [-4.16, -12.4, 18.56], [-5.72, -10.49, 20.04], [-8.56, -13.99, 6.77], [-2.84, -10.5, 8.34], [-4.27, -0.01, 8.02], [-7.13, -11.92, 7.9], [-7.13, -9.1, 7.88], [-5.7, -0.01, 9.51], [-2.85, -10.49, 10.19], [-5.71, -0.0, 11.65], [-7.13, -10.5, 11.73], [-7.13, -8.5, 11.59], [-7.14, -12.49, 11.59], [-2.85, -10.5, 13.18], [-2.85, -14.0, 13.68], [-2.77, -10.48, 15.2], [-4.13, -0.01, 15.24], [-7.24, -12.07, 15.15], [-7.1, -8.91, 15.16], [-5.7, -0.02, 16.66], [-2.89, -10.49, 17.15], [-2.74, -13.98, 18.6], [-7.0, -10.57, 18.47], [-7.02, -8.58, 18.47], [-6.96, -12.53, 18.51], [-2.76, -10.52, 19.92], [-1.65, -3.48, 36.5], [-4.5, -3.49, 36.33], [-3.07, -2.09, 34.38], [-3.07, -4.88, 34.38], [-4.5, -3.49, 32.36], [-1.64, -3.49, 32.19], [-3.07, -2.09, 30.1], [-3.07, -4.89, 30.1], [-4.5, -3.49, 27.96], [-1.64, -3.49, 27.85], [-3.07, -4.89, 25.84], [-3.07, -2.08, 25.84], [-1.61, -3.49, 23.85], [-4.46, -3.49, 23.71], [-2.91, -4.91, 21.7], [-2.92, -2.08, 21.7], [-4.51, -6.28, 36.5], [-1.65, -6.29, 36.33], [-5.93, -4.88, 34.38], [-5.93, -7.68, 34.38], [-1.64, -6.29, 32.36], [-4.5, -6.29, 32.19], [-5.92, -4.89, 30.1], [-5.92, -7.68, 30.1], [-1.64, -6.28, 27.96], [-4.5, -6.28, 27.85], [-5.92, -7.69, 25.8], [-5.91, -4.89, 25.84], [-4.51, -6.24, 23.76], [-1.65, -6.29, 23.73], [-6.14, -7.53, 21.47], [-5.91, -4.83, 21.68], [-4.51, -11.88, 36.5], [-7.36, -11.88, 36.33], [-5.93, -10.48, 34.38], [-5.93, -13.28, 34.38], [-7.35, -11.89, 32.36], [-4.5, -11.88, 32.19], [-5.92, -10.48, 30.1], [-5.92, -13.28, 30.1], [-7.35, -11.88, 27.96], [-4.5, -11.88, 27.85], [-5.93, -13.28, 25.8], [-5.92, -10.49, 25.79], [-4.49, -11.9, 23.71], [-7.35, -11.93, 23.62], [-6.11, -13.41, 21.54], [-5.86, -10.43, 21.78], [-7.36, -9.08, 36.5], [-4.5, -9.08, 36.33], [-3.07, -7.68, 34.38], [-3.07, -10.48, 34.38], [-4.5, -9.09, 32.36], [-7.35, -9.09, 32.19], [-3.07, -7.68, 30.1], [-3.07, -10.48, 30.1], [-4.5, -9.08, 27.96], [-7.35, -9.08, 27.85], [-3.07, -10.48, 25.79], [-3.08, -7.68, 25.81], [-7.36, -9.06, 23.73], [-4.5, -9.03, 23.64], [-2.99, -10.51, 21.68], [-3.26, -7.59, 21.55], [-4.51, -0.68, 36.5], [-1.65, -0.69, 36.33], [-3.07, -13.28, 34.38], [-5.93, -2.08, 34.38], [-1.64, -0.69, 32.36], [-4.5, -0.69, 32.19], [-3.07, -13.28, 30.1], [-5.92, -2.09, 30.1], [-1.64, -0.69, 27.96], [-4.5, -0.69, 27.85], [-5.91, -2.08, 25.84], [-3.07, -13.27, 25.8], [-4.51, -0.74, 23.76], [-1.65, -0.69, 23.73], [-5.91, -2.14, 21.68], [-3.25, -13.43, 21.49]], "largest_force_eV_per_A": 0.036}, "run_times": ["structure search with the learned potential PET-MAD and D3 (176 atoms): 295 s on 16 vCPUs (AMD EPYC).", "r²SCAN+rVV10 relaxation of a slab in our DFT code, 5 runs (80 to 176 atoms): 74 to 2,020 s each on 16 vCPUs (AMD EPYC, Intel Xeon).", "r²SCAN+rVV10 single point of a slab in our DFT code, 5 runs (80 to 176 atoms): 45 to 201 s each on 16 vCPUs (AMD EPYC, Intel Xeon)."]}